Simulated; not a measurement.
{"formula": "LaCu2Sn2", "space_group": "P2_1/m", "property": "optical response and colour of a metal", "method": {"name": "r²SCAN", "program": "dft", "known_error": "In our tests on 21 metals, its reflectance near 633 nm missed the measured one by 4 percentage points in the median, but by 19 to 28 in copper, TiN and AuAl₂, and in an earlier test by 38 in VN."}, "notes": ["The spectrum is that of independent particles, without local fields or spin–orbit coupling. The free electrons' damping isn't calculated, but taken as 0.1 eV. The transitions between bands are smeared by 0.1 eV, and their lifetimes, which would smooth peaks and dips, are left out.", "A reflectance is a flat surface's at normal incidence, and the colour is that of its mirror reflection in daylight. They and ε are means over polarisations. The film is free-standing and has that mean ε, and the sunlight is AM1.5G. The sphere is far smaller than the wavelength, and a value for a range is a mean over photon energy.", "r²SCAN puts the filled d bands of Cu too high, so any transitions from them begin too low, in a true metal by some tenths of an eV. r²SCAN misplaces the f levels of La, so the transitions from or to them are unreliable.", "The lowest plasmon is taken as the first energy at which ε₁ rises through zero with an ε₂ under 2, or under 5 if that zero is sharp. The strongest peak of energy loss can lie far higher. Over 8 eV ε₁ often grazes zero, so the plasmon can be many eV wide, and another zero could have counted. Its energy hasn't been tested against measurement."], "structure": {"cell": {"a": 4.518, "b": 4.496, "c": 10.569, "beta": 90.77}, "sites": [["La", "2e", 0.2423, 0.25, 0.2395], ["Cu", "2e", 0.2519, 0.25, 0.634], ["Cu", "2e", 0.7856, 0.25, 0.9998], ["Sn", "2e", 0.2761, 0.25, 0.8758], ["Sn", "2e", 0.7487, 0.25, 0.5002]], "relaxed_in": "r²SCAN", "starting_structure": "a calculated one from the Alexandria database"}, "values": {"unscreened_plasma_energy_of_free_electrons_eV": 4.44, "least_unscreened_plasma_energy_over_polarisations_eV": 3.63, "polarisation_of_plasmon_and_onset": "in the direction in which the crystal conducts best", "lowest_plasmon_eV": 13.12, "interband_onset_eV": null, "reflectance_percent": {"450 nm": 51, "550 nm": 52, "633 nm": 53, "650 nm": 53}, "permittivity_at_633_nm": {"ε1": -0.26, "ε2": 19}, "interband_ε2": {"0.5 eV": 64, "0.75 eV": 27, "1 eV": 18, "1.25 eV": 17, "1.5 eV": 18, "2 eV": 19, "3 eV": 14, "5 eV": 8.3}, "plasmonic_quality_−ε1/ε2_at_633_nm": 0.01, "colour_CIELAB": {"L*": 77, "a*": 0, "b*": 1, "C*": 1}, "sunlight_absorbed_by_an_opaque_piece_percent": 42, "daylight_through_a_10_nm_film_percent": 25, "width_of_hyperbolic_range_eV": 0.0, "absorption_of_a_small_sphere_in_water_um2_per_um3": {"400 to 700 nm": 16, "700 to 1350 nm": 6.9}, "mean_interband_ε2_from_800_to_2500_nm": 25}, "ground_state": {"method": "r²SCAN", "program": "dft", "energy_above_hull_meV_per_atom": 0, "magnetic_order": "none"}, "notes_on_the_results": {"notes": ["The free electrons' plasma energy is 4.44 eV (4.9 along b, 4.7 along a and 3.6 along c). The plasmon is given for light polarised in the direction in which the crystal conducts best. That polarisation's ε₁ first rises through zero at 1.54 eV, but with an ε₂ of 18 that is too damped to count as a plasmon. The lowest zero that is sharp, or has little loss, is the plasmon at 13.12 eV.", "For light polarised in the direction in which the crystal conducts best, the ε₂ of the transitions between bands is already over 1 at 0.3 eV, the lowest energy that is looked at, so no onset is given. A clear window, in which it stays under 1 just above the plasmon, is looked for only where the plasmon lies under 5 eV.", "At 633 nm, by axis, ε is −1.8 + 20i along b, −1.7 + 21i along a and 2.7 + 17i along c. Depending on the polarisation, the reflectance runs from 49 to 56%, a contrast of 7 points.", "The absorption of a small sphere of it in water has no strong, clear peak between 0.5 and 5 eV, but rises to 64 μm² per μm³ by 5 eV. The sphere's plasmon needs ε₁ near −3.5 and a small ε₂.", "From 1.78 eV to 3.51 eV, ε₁ is negative for one polarisation and positive for another, and that is the widest of several such stretches. But to count as hyperbolic it has to be larger in size than ε₂ in both, and no such range is 0.05 eV wide. Within that stretch it comes nearest at 2.44 eV, where ε is −2.9 + 16i perpendicular to the bc plane and 2.3 + 15i along c."]}, "run_times": {"this_property": ["r²SCAN single point with independent-particle optics (10 atoms, 280 k-points, 70-point k-mesh for the optics, 164 bands, k·p interpolation between the k-points): 67 s on 16 vCPUs (Intel Xeon)."]}}